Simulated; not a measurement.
{"series": "Core levels of the products of the adsorption of the disubstituted silanes, SiH2X2, on bare Co(0001)", "what_changes": "the group X", "about": "These values are gathered from the members' own records, and the series may have further members that aren't given here. A pair of members is compared in the methods that have both. The methods disagree on it if two put it in opposite orders, each by more than any stated margin, and it's otherwise too close to tell if one is within that margin. Signs are counted likewise. A percentage is null where the mean size is within the margin. Agreement between methods doesn't show that they're right.", "quantities": [{"quantity": "Si 2p3/2 binding energy from the Fermi level, in eV", "methods_and_checks": ["Plane-wave PAW DFT in VASP 6.6.1, as the difference of total energies with and without a core hole, corrected on a surface for the hole's periodic images. Each functional takes the same structure, which r²SCAN+rVV10 in our DFT code relaxed, mostly from a learned potential's proposal. Each element's binding energies are tied to one measured line, so the functionals' agreement on their size shows little, and it's their changes between members that test them. The runs have a frozen core, and on our test molecules r²SCAN's 2p shifts of Al, Si, P and S were on average 6 to 7% larger than all-electron PySCF's, by up to 0.6 eV, and some metals' were off by as large a share or more. A small shift whose initial- and final-state parts nearly cancel can be off by a larger one. A member with unlike atoms of an element gives the sort that its note names. Unless the quantity names an element, that atom can be of another element from one member to the next, as the one that binds comes first. Outside metals each face has its own zero, its vacuum level, so a change of binding energy between faces includes that of their potentials, and spectra wouldn't show it as it stands. Members can differ in their site and coverage, and their own records have the known errors."], "members": [{"member": "SiH2Cl2", "note": "2p3/2 of Si in Cl2Si, bonded to 2 Cl, and to 2 Co of the surface; its sort is unchecked against measurements", "r²SCAN": 100.41, "RPBE": 100.4, "PBEsol": 100.47}, {"member": "SiH2I2", "note": "2p3/2 of Si in SiH, bonded to H, and to 3 Co of the surface; its sort is unchecked against measurements", "r²SCAN": 98.85, "RPBE": 99.0, "PBEsol": 99.14}], "agreement": {"margin": 0.1, "all methods": {"on_each_member's_sign": {"agree": 2, "disagree": 0}, "on_each_pair's_order": {"agree": 1, "disagree": 0}}, "RPBE against r²SCAN": {"on_each_member's_sign": {"agree": 2, "disagree": 0}, "on_each_pair's_order": {"agree": 1, "disagree": 0}, "mean_difference": 0.07, "mean_absolute_difference_as_percent_of_the_mean_size": 0.1, "mean_absolute_difference_in_changes_between_members_as_percent_of_their_mean_size": 10.3}, "PBEsol against r²SCAN": {"on_each_member's_sign": {"agree": 2, "disagree": 0}, "on_each_pair's_order": {"agree": 1, "disagree": 0}, "mean_difference": 0.175, "mean_absolute_difference_as_percent_of_the_mean_size": 0.2, "mean_absolute_difference_in_changes_between_members_as_percent_of_their_mean_size": 14.7}}}, {"quantity": "shift of the named atom's line from the free molecule's, in eV", "methods_and_checks": ["Plane-wave PAW DFT in VASP 6.6.1, as the difference of total energies with and without a core hole, corrected on a surface for the hole's periodic images. Each functional takes the same structure, which r²SCAN+rVV10 in our DFT code relaxed, mostly from a learned potential's proposal. Each element's binding energies are tied to one measured line, so the functionals' agreement on their size shows little, and it's their changes between members that test them. The runs have a frozen core, and on our test molecules r²SCAN's 2p shifts of Al, Si, P and S were on average 6 to 7% larger than all-electron PySCF's, by up to 0.6 eV, and some metals' were off by as large a share or more. A small shift whose initial- and final-state parts nearly cancel can be off by a larger one. A member with unlike atoms of an element gives the sort that its note names. Unless the quantity names an element, that atom can be of another element from one member to the next, as the one that binds comes first. Outside metals each face has its own zero, its vacuum level, so a change of binding energy between faces includes that of their potentials, and spectra wouldn't show it as it stands. Members can differ in their site and coverage, and their own records have the known errors."], "members": [{"member": "SiH2Cl2", "note": "2p3/2 of Si in Cl2Si, bonded to 2 Cl, and to 2 Co of the surface; counted from free SiH2Cl2's Si bonded to 2 H and 2 Cl; its sort is unchecked against measurements", "r²SCAN": -3.43, "RPBE": -3.5, "PBEsol": -3.16}, {"member": "SiH2I2", "note": "2p3/2 of Si in SiH, bonded to H, and to 3 Co of the surface; counted from free SiH2I2's Si bonded to 2 H and 2 I; its sort is unchecked against measurements", "r²SCAN": -4.16, "RPBE": -4.06, "PBEsol": -3.72}], "agreement": {"margin": 0.1, "all methods": {"on_each_member's_sign": {"agree": 2, "disagree": 0}, "on_each_pair's_order": {"agree": 1, "disagree": 0}}, "RPBE against r²SCAN": {"on_each_member's_sign": {"agree": 2, "disagree": 0}, "on_each_pair's_order": {"agree": 1, "disagree": 0}, "mean_difference": 0.015, "mean_absolute_difference_as_percent_of_the_mean_size": 2.2, "mean_absolute_difference_in_changes_between_members_as_percent_of_their_mean_size": 23.3}, "PBEsol against r²SCAN": {"on_each_member's_sign": {"agree": 2, "disagree": 0}, "on_each_pair's_order": {"agree": 1, "disagree": 0}, "mean_difference": 0.355, "mean_absolute_difference_as_percent_of_the_mean_size": 9.4, "mean_absolute_difference_in_changes_between_members_as_percent_of_their_mean_size": 23.3}}}, {"quantity": "shift from the substrate's own line, of a surface atom that the species has changed, in eV", "methods_and_checks": ["Plane-wave PAW DFT in VASP 6.6.1, as the difference of total energies with and without a core hole, corrected on a surface for the hole's periodic images. Each functional takes the same structure, which r²SCAN+rVV10 in our DFT code relaxed, mostly from a learned potential's proposal. Each element's binding energies are tied to one measured line, so the functionals' agreement on their size shows little, and it's their changes between members that test them. The runs have a frozen core, and on our test molecules r²SCAN's 2p shifts of Al, Si, P and S were on average 6 to 7% larger than all-electron PySCF's, by up to 0.6 eV, and some metals' were off by as large a share or more. A small shift whose initial- and final-state parts nearly cancel can be off by a larger one. A member with unlike atoms of an element gives the sort that its note names. Unless the quantity names an element, that atom can be of another element from one member to the next, as the one that binds comes first. Outside metals each face has its own zero, its vacuum level, so a change of binding energy between faces includes that of their potentials, and spectra wouldn't show it as it stands. Members can differ in their site and coverage, and their own records have the known errors."], "members": [{"member": "SiH2Cl2", "note": "2p3/2 of surface Co bonded to H and 9 Co, and to Si of the species; its own record has a doubt; its sort is unchecked against measurements", "r²SCAN": 0.05, "RPBE": 0.04, "PBEsol": 0.01}, {"member": "SiH2I2", "note": "2p3/2 of surface Co bonded to 9 Co, and to Si of the species; its own record has a doubt; its sort is unchecked against measurements", "r²SCAN": -0.09, "RPBE": -0.13, "PBEsol": -0.15}], "agreement": {"margin": 0.1, "all methods": {"on_each_member's_sign": {"agree": 0, "disagree": 0, "too_close_to_tell": 2}, "on_each_pair's_order": {"agree": 1, "disagree": 0}}, "RPBE against r²SCAN": {"on_each_member's_sign": {"agree": 0, "disagree": 0, "too_close_to_tell": 2}, "on_each_pair's_order": {"agree": 1, "disagree": 0}, "mean_difference": -0.025, "mean_absolute_difference_as_percent_of_the_mean_size": null, "mean_absolute_difference_in_changes_between_members_as_percent_of_their_mean_size": 21.4}, "PBEsol against r²SCAN": {"on_each_member's_sign": {"agree": 0, "disagree": 0, "too_close_to_tell": 2}, "on_each_pair's_order": {"agree": 1, "disagree": 0}, "mean_difference": -0.05, "mean_absolute_difference_as_percent_of_the_mean_size": null, "mean_absolute_difference_in_changes_between_members_as_percent_of_their_mean_size": 14.3}}}]}